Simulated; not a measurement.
{"formula": "InGaAs2", "space_group": "I-42d", "property": "point defect", "of": {"defect": "As on In's site"}, "method": {"name": "HSE06 supercell at one k-point, with the atoms held where r²SCAN+rVV10 left them after a search in PBEsol, and corrected for its size", "program": "VASP 6.6.1, with our DFT code for the band gap and the permittivities, our DFT code for the step to the valence-band top, and pydefect 0.10.1 for the correction", "known_error": "This sort of defect wasn't checked systematically, but donors' levels deeper than 0.1 eV were 0.3 eV from measured ones on average, and anion vacancies' 0.5 eV. Any check of this hybrid's levels against measurement, here or in the notes, used r²SCAN's step from the supercell's highest filled level to the valence-band top. None was repeated with the hybrid's own step, which is used here. That step is calculated in our DFT code, and is taken to be the same in VASP."}, "notes": ["Only the nearest neighbours are listed, so longer bonds may be left out."], "caution": "Some of these results are doubtful; see the notes after them.", "structure": {"cell": {"a": 5.875, "c": 11.654}, "sites": [["In", "4a", 0, 0, 0], ["Ga", "4b", 0, 0, 0.5], ["As", "8d", 0.2757, 0.25, 0.125]], "relaxed_in": "r²SCAN+rVV10", "starting_structure": "a calculated one from the Alexandria database"}, "values": {"host_band_gap_eV": 0.86, "stable_charges": [2, 1, 0], "transition_levels": [{"charges": "+2/+1", "above_valence_band_eV": 0.3, "below_conduction_band_eV": 0.56}, {"charges": "+1/0", "above_valence_band_eV": 0.66, "below_conduction_band_eV": 0.2}]}, "ground_state": {"method": "r²SCAN+rVV10", "program": "our DFT code", "energy_above_hull_meV_per_atom": 8, "magnetic_order": "none"}, "notes_on_the_results": {"notes": ["Charges from +2 to −4 were calculated, in a supercell of 48 atoms whose images lie 11.0 Å apart. There, at one mean-value k-point, away from Γ, VASP relaxed 23 defect structures with PBEsol, and then, with r²SCAN+rVV10, the best at each charge that the defect held. A relaxation stops, often at its first step in the second functional, once it is predicted to gain under 4 meV more in the first or 8 meV in the second, and that gain is counted. One that runs out of steps may have up to 50 meV left. The size correction (after Kumagai and Oba) uses a static permittivity of 13.8 to 13.9 by axis, from our DFT code's perturbation theory with r²SCAN. That functional gives this crystal a direct gap of only 0.53 eV, so the permittivity is a rough one, from a coarse k-mesh that avoids the points of high symmetry.", "VASP then ran HSE06 on three of the defect's structures and on the perfect cell, with the atoms held. Those are the states that were stable in r²SCAN or might become so, and the hybrid hasn't tested any other charge. The valence-band top is the perfect cell's highest level, moved by HSE06's own step from its k-point to the true top, and the gap of 0.9 eV is HSE06's by our DFT code. The step from the perfect cell's highest filled level to the valence-band top is 0.23 eV, by two HSE06 runs in our DFT code on r²SCAN+rVV10's structures: the perfect supercell at its one k-point, and the crystal's own cell on a k-mesh. Having only one k-point shifts that level, usually downwards through the exact exchange, and counting the step from it cancels that error.", "As the Fermi level rises through the gap, the defect's charge goes from +2 to +1, then 0. (+2/+1) lies 0.30 eV above the valence-band top and 0.56 eV below the conduction-band bottom. (+1/0) lies 0.66 eV above the valence-band top and 0.20 eV below the conduction-band bottom. No negative state was found to be stable in the gap.", "Counting from the valence-band top, the study from r²SCAN+rVV10's energies, in the same gap, has (+2/+1) at 0.16 eV; (+1/0) at 0.55 eV.", "At a charge of +2, it has 4 As at 2.50 Å, where In had 4 As at 2.63 Å. At a charge of +1, with one unpaired electron and 74% of the atoms' spin on five As, it has 4 As at 2.54 to 2.58 Å, where In had 4 As at 2.63 Å. At a charge of 0, it has 4 As at 2.59 to 2.66 Å, where In had 4 As at 2.63 Å.", "That near the valence-band top, and at so high a charge, (+2/+1) may not lie in the gap at all, given the error of the correction for the cell's size. Not every starting structure settled in the search for a distortion that traps an electron at a charge of +2, so a lower state at a charge of +1 may have been missed.", "The remaining notes are on the crystal's structure and ground state.", "Only estimates put some other structures of this formula higher, so one may still be lower. They rest partly on a stored DFT result in our DFT code's r²SCAN, shifted by a fit to the scale of our DFT code's r²SCAN+rVV10, and partly on a structure that a learned potential relaxed, and DFT didn't.", "At its size, the gap in r²SCAN+rVV10 is typically 20 to 40% too narrow, by our tests, and can be under half the real one."]}, "run_times": {"this_property": ["Our DFT code, r²SCAN single point, 2 runs (8 atoms): 7 s (75 k-points) and 13 s (200 k-points) on 4 vCPUs (AMD EPYC).", "Our DFT code, r²SCAN single point with band energies, 3 runs (8 atoms): from 10 s (5×5×5 k-mesh, bands at 4 k-points) to 21 s (147 k-points, bands at 70 k-points) on 4 vCPUs (AMD EPYC), summing to 42 s.", "Our DFT code, HSE06 single point (8 atoms, 75 k-points): 31 s on 16 vCPUs (AMD EPYC).", "Our DFT code, r²SCAN DFPT permittivity and Born charges with their ground state (8 atoms, 75 k-points): 9.6 min on 4 vCPUs (AMD EPYC).", "Our DFT code, r²SCAN DFPT Γ-point phonons with their ground state (8 atoms, 75 k-points): 8.4 min on 16 vCPUs (AMD EPYC).", "pydefect, finite-size charge corrections, 27 runs: 2 to 3 s each on 4 vCPUs (AMD EPYC), summing to 58 s.", "Our DFT code, HSE06 single point of the perfect supercell for the step to the valence-band top (48 atoms, 1 k-point): 11 s on 16 vCPUs (Intel Xeon).", "Our DFT code, HSE06 single point with band edges for the step to the valence-band top (8 atoms, 125 k-points): 9 s on 16 vCPUs (Intel Xeon).", "Its runs, timed or not, include those on the perfect crystal, and the semilocal search for the defect's structures."]}}